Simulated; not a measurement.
{"formula": "YAlTeO6", "space_group": "P-31c", "property": "band gap under pressure", "method": {"name": "r²SCAN, from cells of slightly less and more volume with the shape and atoms relaxed, at 0 K", "program": "dft", "known_error": "In our tests of r²SCAN on nine mostly stiff crystals without moments, the gap's dE/d ln V was on average 1.0 eV from the measured one and its dE/dP 7 meV per GPa, though a soft crystal's error per GPa can be many times that."}, "notes": ["The slopes leave out spin–orbit coupling, which can change them.", "The remaining notes are on the crystal's structure and ground state.", "The gap in r²SCAN is typically 20 to 30% too narrow, by our tests."], "values": {"gap_slope_with_pressure_meV_per_GPa": 42.0, "gap_slope_with_log_volume_eV": -6.8, "least_direct_gap_slope_with_log_volume_eV": -7.18, "hydrostatic_bulk_modulus_GPa": 162}, "structure": {"cell": {"a": 5.017, "c": 9.79}, "sites": [["Y", "2b", 0, 0, 0], ["Al", "2c", "1/3", "2/3", 0.25], ["Te", "2d", "2/3", "1/3", 0.25], ["O", "12i", 0.002, 0.3666, 0.1421]], "relaxed_in": "r²SCAN", "starting_structure": "a calculated one from the Alexandria database"}, "ground_state": {"method": "r²SCAN", "program": "dft", "energy_above_hull_meV_per_atom": 0, "band_gap_eV": 4.48, "band_gap_with_spin_orbit_eV": 4.49, "magnetic_order": "none"}, "notes_on_the_results": {"notes": ["With 2% less and more volume (steps of 0.02 in ln V), and the shape and atoms relaxed, the pressure changes by +3.37 and −3.10 GPa, which is a bulk modulus of 162 GPa. Each 1% of volume changes a by 0.25% and c by 0.51%.", "The r²SCAN gap changes by +137 meV when squeezed and by −135 meV when stretched, so dE/d ln V is −6.80 eV and dE/dP is 42.0 meV per GPa.", "The least direct gap changes by +145 meV when squeezed and by −142 meV when stretched, so its dE/d ln V is −7.18 eV and its dE/dP is 44.4 meV per GPa."]}, "run_times": {"this_property": ["r²SCAN relaxation in a fixed cell, 5 runs (18 atoms, 256 k-points): from 6 s (3 steps) to 17 s (4 steps) on 16 vCPUs (AMD EPYC), summing to 56 s.", "r²SCAN single point with band energies, 3 runs (18 atoms, 48 k-points, bands at 30 k-points): 12 to 13 s each on 4 vCPUs (Intel Xeon), summing to 38 s.", "Together these used 17 vCPU-minutes."]}}